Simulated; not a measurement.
{"series": "The ions of Mo(NtBu)2(NH2)ₙ, in the gas", "what_changes": "the number of NH2 ligands, n", "about": "These values are gathered from the members' own records, and the series may have further members that aren't given here. A pair of members is compared in the methods that have both. The methods disagree on it if two put it in opposite orders, each by more than any stated margin, and it's otherwise too close to tell if one is within that margin. Signs are counted likewise. A percentage is null where the mean size is within the margin. Agreement between methods doesn't show that they're right.", "quantities": [{"quantity": "the vertical ionisation energy, in eV", "methods_and_checks": ["Single points in PySCF, in a triple-zeta basis with diffuse functions (quadruple zeta for CCSD(T)), on ωB97X-D3(BJ) structures, with a shared spin–orbit shift and, unless the value is vertical, zero-point energy. A member may never have been made. The check that follows covers only the members that are marked as within it. On 24 measured vertical ionisation energies of transition metals' compounds (d⁰ and d¹⁰ halides and oxides, metallocenes and two carbonyls), ωB97M-V is off by a mean of 0.22 eV (2.3%), which passes the limit of 5% that was set beforehand, as do its trends."], "members": [{"member": "Mo(NtBu)2", "note": "The methods disagree on the spin of Mo(NtBu)2: the singlet is lower in B2GP-PLYP-D3(BJ), by up to 0.08 eV. The relaxed Mo(NtBu)2 is taken as the triplet in every method.", "ωB97M-V": 6.41, "PBE0-D3(BJ)": 6.28, "r²SCAN-D4": 6.22, "B2GP-PLYP-D3(BJ)": 6.09}, {"member": "Mo(NtBu)2(NH2)", "ωB97M-V": 7.14, "PBE0-D3(BJ)": 7.03, "r²SCAN-D4": 6.94, "B2GP-PLYP-D3(BJ)": 6.76}, {"member": "Mo(NtBu)2(NH2)2", "note": "In the reference determinant of B2GP-PLYP-D3(BJ), Mo(NtBu)2(NH2)2⁺ at the neutral's structure is a mixture of spins (⟨S²⟩ is 1.07, against 0.75 for a pure doublet), which makes B2GP-PLYP-D3(BJ) less sure.", "ωB97M-V": 8.03, "PBE0-D3(BJ)": 7.69, "r²SCAN-D4": 7.49, "B2GP-PLYP-D3(BJ)": 8.42}], "agreement": {"margin": 0.05, "all methods": {"on_each_member's_sign": {"agree": 3, "disagree": 0}, "on_each_pair's_order": {"agree": 3, "disagree": 0}}, "PBE0-D3(BJ) against ωB97M-V": {"on_each_member's_sign": {"agree": 3, "disagree": 0}, "on_each_pair's_order": {"agree": 3, "disagree": 0}, "mean_difference": -0.193, "mean_absolute_difference_as_percent_of_the_mean_size": 2.7, "mean_absolute_difference_in_changes_between_members_as_percent_of_their_mean_size": 14.2}, "r²SCAN-D4 against ωB97M-V": {"on_each_member's_sign": {"agree": 3, "disagree": 0}, "on_each_pair's_order": {"agree": 3, "disagree": 0}, "mean_difference": -0.31, "mean_absolute_difference_as_percent_of_the_mean_size": 4.3, "mean_absolute_difference_in_changes_between_members_as_percent_of_their_mean_size": 21.6}, "B2GP-PLYP-D3(BJ) against ωB97M-V": {"on_each_member's_sign": {"agree": 3, "disagree": 0}, "on_each_pair's_order": {"agree": 3, "disagree": 0}, "mean_difference": -0.103, "mean_absolute_difference_as_percent_of_the_mean_size": 5.1, "mean_absolute_difference_in_changes_between_members_as_percent_of_their_mean_size": 47.5}}}, {"quantity": "the adiabatic ionisation energy, in eV", "methods_and_checks": ["Single points in PySCF, in a triple-zeta basis with diffuse functions (quadruple zeta for CCSD(T)), on ωB97X-D3(BJ) structures, with a shared spin–orbit shift and, unless the value is vertical, zero-point energy. A member may never have been made. Each ion has the lowest form that any start reached. Other isomers weren't searched for, and may lie lower. The check that follows covers only the members that are marked as within it. On 23 measured adiabatic ionisation energies of transition metals' compounds (small oxides, carbonyls, Cp compounds and three monofluorides), ωB97M-V is off by a mean of 0.22 eV (2.9%), which passes the limit of 5% that was set beforehand, as do its trends."], "members": [{"member": "Mo(NtBu)2", "note": "The methods disagree on the spin of Mo(NtBu)2: the singlet is lower in B2GP-PLYP-D3(BJ), by up to 0.08 eV. The relaxed Mo(NtBu)2 is taken as the triplet in every method. In B2GP-PLYP-D3(BJ) the adiabatic ionisation energy is above the vertical one, by up to 0.33 eV in electronic energy, which a method's own lowest structures and states couldn't give. These are single points on ωB97X-D3(BJ)'s, so at least one of the two values is poor there. Its own record has more doubts.", "ωB97M-V": 6.25, "PBE0-D3(BJ)": 6.14, "r²SCAN-D4": 6.13, "B2GP-PLYP-D3(BJ)": 6.45}, {"member": "Mo(NtBu)2(NH2)", "ωB97M-V": 6.72, "PBE0-D3(BJ)": 6.54, "r²SCAN-D4": 6.49, "B2GP-PLYP-D3(BJ)": 6.25}, {"member": "Mo(NtBu)2(NH2)2", "note": "In the reference determinant of B2GP-PLYP-D3(BJ), Mo(NtBu)2(NH2)2⁺ is a mixture of spins (⟨S²⟩ is 1.03, against 0.75 for a pure doublet), which makes B2GP-PLYP-D3(BJ) less sure.", "ωB97M-V": 7.47, "PBE0-D3(BJ)": 7.21, "r²SCAN-D4": 7.08, "B2GP-PLYP-D3(BJ)": 7.83}], "agreement": {"margin": 0.05, "all methods": {"on_each_member's_sign": {"agree": 3, "disagree": 0}, "on_each_pair's_order": {"agree": 2, "disagree": 1}}, "PBE0-D3(BJ) against ωB97M-V": {"on_each_member's_sign": {"agree": 3, "disagree": 0}, "on_each_pair's_order": {"agree": 3, "disagree": 0}, "mean_difference": -0.183, "mean_absolute_difference_as_percent_of_the_mean_size": 2.7, "mean_absolute_difference_in_changes_between_members_as_percent_of_their_mean_size": 12.3}, "r²SCAN-D4 against ωB97M-V": {"on_each_member's_sign": {"agree": 3, "disagree": 0}, "on_each_pair's_order": {"agree": 3, "disagree": 0}, "mean_difference": -0.247, "mean_absolute_difference_as_percent_of_the_mean_size": 3.6, "mean_absolute_difference_in_changes_between_members_as_percent_of_their_mean_size": 22.1}, "B2GP-PLYP-D3(BJ) against ωB97M-V": {"on_each_member's_sign": {"agree": 3, "disagree": 0}, "on_each_pair's_order": {"agree": 2, "disagree": 1}, "mean_difference": 0.03, "mean_absolute_difference_as_percent_of_the_mean_size": 5.0, "mean_absolute_difference_in_changes_between_members_as_percent_of_their_mean_size": 68.0}}}, {"quantity": "the adiabatic electron affinity, in eV", "methods_and_checks": ["Single points in PySCF, in a triple-zeta basis with diffuse functions (quadruple zeta for CCSD(T)), on ωB97X-D3(BJ) structures, with a shared spin–orbit shift and, unless the value is vertical, zero-point energy. A member may never have been made. Each ion has the lowest form that any start reached. Other isomers weren't searched for, and may lie lower. The check that follows covers only the members that are marked as within it. On 36 measured adiabatic electron affinities of transition metals' compounds (mostly oxides and carbonyls, with only two halides), ωB97M-V is off by a mean of 0.20 eV (9.8%), which passes the limit of 12% that was set beforehand, as do its trends."], "members": [{"member": "Mo(NtBu)2", "note": "The methods disagree on the spin of Mo(NtBu)2: the singlet is lower in B2GP-PLYP-D3(BJ), by up to 0.08 eV. The relaxed Mo(NtBu)2 is taken as the triplet in every method.", "ωB97M-V": 1.4, "PBE0-D3(BJ)": 1.31, "r²SCAN-D4": 1.26, "B2GP-PLYP-D3(BJ)": 1.11}, {"member": "Mo(NtBu)2(NH2)", "ωB97M-V": 1.23, "PBE0-D3(BJ)": 0.98, "r²SCAN-D4": 0.95, "B2GP-PLYP-D3(BJ)": 1.05}, {"member": "Mo(NtBu)2(NH2)2", "ωB97M-V": 0.46, "PBE0-D3(BJ)": 0.29, "r²SCAN-D4": 0.26, "B2GP-PLYP-D3(BJ)": 0.02}], "agreement": {"margin": 0.05, "all methods": {"on_each_member's_sign": {"agree": 2, "disagree": 0, "too_close_to_tell": 1}, "on_each_pair's_order": {"agree": 3, "disagree": 0}}, "PBE0-D3(BJ) against ωB97M-V": {"on_each_member's_sign": {"agree": 3, "disagree": 0}, "on_each_pair's_order": {"agree": 3, "disagree": 0}, "mean_difference": -0.17, "mean_absolute_difference_as_percent_of_the_mean_size": 16.5, "mean_absolute_difference_in_changes_between_members_as_percent_of_their_mean_size": 17.0}, "r²SCAN-D4 against ωB97M-V": {"on_each_member's_sign": {"agree": 3, "disagree": 0}, "on_each_pair's_order": {"agree": 3, "disagree": 0}, "mean_difference": -0.207, "mean_absolute_difference_as_percent_of_the_mean_size": 20.1, "mean_absolute_difference_in_changes_between_members_as_percent_of_their_mean_size": 14.9}, "B2GP-PLYP-D3(BJ) against ωB97M-V": {"on_each_member's_sign": {"agree": 2, "disagree": 0, "too_close_to_tell": 1}, "on_each_pair's_order": {"agree": 3, "disagree": 0}, "mean_difference": -0.303, "mean_absolute_difference_as_percent_of_the_mean_size": 29.4, "mean_absolute_difference_in_changes_between_members_as_percent_of_their_mean_size": 27.7}}}, {"quantity": "the peak of the total cross section for ionisation by electrons, in Å²", "methods_and_checks": ["The binary-encounter-Bethe (BEB) model, on PySCF's Hartree–Fock orbitals with its threshold moved to DFT's ionisation energy, or on G₀W₀'s levels from ωB97X-D3(BJ). Both have core potentials beyond Ne. On 1 measured peak cross section of a transition metal's compound, BEB on Hartree–Fock's levels is off by 0.30 Å² (2.0%), but that is too few to judge."], "members": [{"member": "Mo(NtBu)2", "note": "The methods disagree on the spin of Mo(NtBu)2: the singlet is lower in B2GP-PLYP-D3(BJ), by up to 0.08 eV. The relaxed Mo(NtBu)2 is taken as the triplet in every method.", "BEB on Hartree–Fock's levels": 29.7, "BEB on G₀W₀'s levels": 35.1}, {"member": "Mo(NtBu)2(NH2)", "BEB on Hartree–Fock's levels": 31.6, "BEB on G₀W₀'s levels": 37.2}, {"member": "Mo(NtBu)2(NH2)2", "BEB on Hartree–Fock's levels": 34.3, "BEB on G₀W₀'s levels": 40.1}], "agreement": {"BEB on G₀W₀'s levels against BEB on Hartree–Fock's levels": {"on_each_member's_sign": {"agree": 3, "disagree": 0}, "on_each_pair's_order": {"agree": 3, "disagree": 0}, "mean_difference": 5.6, "mean_absolute_difference_as_percent_of_the_mean_size": 17.6, "mean_absolute_difference_in_changes_between_members_as_percent_of_their_mean_size": 8.7}}}, {"quantity": "the mean static electronic polarisability, in Å³", "methods_and_checks": ["ωB97M-V without its VV10 term, in PySCF, with all electrons in x2c-TZVPPall and diffuse functions. The polarisability is the electronic part alone, from the dipole in small static fields. The check that follows covers only the members that are marked as within it. On 16 measured polarisabilities (of hydrides, halides, three metallocenes and OsO4), ωB97M-V is off by a mean of 0.31 Å³ (3.6%), which passes the limit of 6% that was set beforehand, as do its trends."], "members": [{"member": "Mo(NtBu)2", "note": "The methods disagree on the spin of Mo(NtBu)2: the singlet is lower in B2GP-PLYP-D3(BJ), by up to 0.08 eV. The relaxed Mo(NtBu)2 is taken as the triplet in every method.", "ωB97M-V": 26.3}, {"member": "Mo(NtBu)2(NH2)", "ωB97M-V": 26.3}, {"member": "Mo(NtBu)2(NH2)2", "ωB97M-V": 27.4}]}]}